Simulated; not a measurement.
{"fragment": "SiH2Cl", "formula": "SiH2Cl", "covered_by": "Cl*, 12 in the cell, or 8.9 a nm²", "face": "Mo₃Si(110)", "about": "Part of a network of reactions for the thermal atomic layer deposition of Mo3Si on itself. The slab was cut from the crystal at rev-vdW-DF2's lattice (a = 4.891 Å), and is 6.7 Å thick, with its lowest 44% of atoms held and Si outermost. In rev-vdW-DF2 it had the lowest surface energy of 15 endings of 5 low-index faces that aren't polar, each in its smallest cell, at chemical potentials midway between those of the film's equilibria with its two neighbouring solids. In rev-vdW-DF2's tests of this slab with Cl, CO and an adatom, a finer k-mesh than the energies' moved an energy of adsorption by up to 0.008 eV (0.5%), a wider cell (where the site was the same) by 0.005 eV (0.3%), and more held layers by 0.05 eV (3.1%), where the percentages are of those energies' mean size.", "method": "Plane-wave PAW DFT in our DFT code. rev-vdW-DF2 made the structures and vibrations, from starts that learned potentials proposed, and r²SCAN+rVV10, optB88-vdW and RPBE are single points on those structures. optB88-vdW is close kin to rev-vdW-DF2, so their agreement shows little. RPBE has no dispersion, so it binds large fragments too weakly, to the slab and to each other. A star marks what is adsorbed. Energies are electronic, with no zero-point energy unless they say so. PET-MAD ran with D3 dispersion. The slab is Mo48Si24, with its lowest 32 atoms held, in a cell of 1.35 nm² by 22.5 Å, with a dipole correction. Its k-mesh is 2×2 shifted for structures and 3×3 shifted for energies, which are extrapolated from a Gaussian smearing of 0.2 eV. Each energy had a search for lower electronic states. rev-vdW-DF2's also tested for a magnet, and the other methods have spin only where it found one. In a bond or a structure the slab's atoms are marked (s) and the layer's (l), and z is from the slab's highest atom under the layer alone. Atoms count as bonded within 1.22 times the sum of their covalent radii plus 0.1 Å, and hollows of different stacking aren't told apart. Wavenumbers are with the slab held still, so by the reduced mass the stretch of a bond to one of its atoms is too low, by up to about half where that atom is much the lighter. The layer is held still too, so the stretch of a heavy atom's bond to one of its light atoms can be several times too low. The layer's copies are spectators, and whatever the equation names is added to them. Every structure has that same count, which stay whole on the slab but are arranged anew, and its energy is taken against the layer alone, as its own search arranged it, which needn't be the lowest way. What is added can squeeze the spectators into the rest of a small cell, which can cost more than on a wide face at this coverage. Only a metal atom that is added, bare or in a complex, may bond to spectators, and not if one of its ligands is their like. Any other bond to one counts as another species, and so as another step. Whether such a layer would form, or last at a process's temperature, isn't tested here.", "the_layer_alone_in_rev-vdW-DF2": {"copies_by_their_bonds": {"Cl to 1 Mo": 4, "Cl to 1 Si": 4, "Cl to 1 Mo and 1 Si": 4}}, "known_errors": ["Against 9 binding energies of H, O and small molecules on Ru, Rh and Ir, derived from measurements, the mean absolute error was 0.33 eV (29% of the mean size) in rev-vdW-DF2, 0.49 (43%) in r²SCAN+rVV10, 0.33 (29%) in optB88-vdW and 0.29 (25%) in RPBE. In rev-vdW-DF2, all of them were too strong. RPBE's error is mostly that of NH₃ and two alkanes, which it binds too weakly or not at all. In rev-vdW-DF2, 7 differences between them of over 0.2 eV (0.61 on average) were 25% off, and 100% had the right sign. So rev-vdW-DF2 missed our pass mark (0.2 eV and 25%, with differences under 50% off and 85% right in sign). Trends between faces are barely tested. No measured case had a halogen, a precursor or a large ligand, or was on Mo or a compound.", "That check is of clean faces. Among spectators only two values were checked, water's binding among O on Ru and CO's barrier to burning among O on Rh (with 0.44 of a layer, against the measured 0.5), and the mean absolute error was 0.18 eV (20% of the mean size) in rev-vdW-DF2, 0.33 (37%) in r²SCAN+rVV10, 0.18 (21%) in optB88-vdW and 0.27 (30%) in RPBE. These are too few for a pass.", "A lower arrangement may exist. A fragment that is no step's reactant has seldom had such a start.", "Of 161 random states and tops on covered faces, a search twice as long from another seed found one lower by over 0.1 eV for 29 (18%), by 1.12 eV at most, and only a higher one for 25. It found one for 1 of the 2 that had none.", "In 14 random cases with no spin in the narrower cells, VASP's r²SCAN+rVV10 gave the saddles' heights over their two ends within 0.008 eV of this program's on average (1.0% of their mean size), and 0.04 eV at worst."], "search": "The learned potential PET-MAD relaxed 64 starts, and then 32 changes to the lowest. Some were set aside, as it bonded to a spectator (16 starts); a spectator rose out of contact with the slab (10 starts). Another learned potential relaxed the lowest again. DFT relaxed 3 of the proposed structures.", "reaction": "SiH4(g) + HCl(g) → SiH2Cl* + 1.5 H2(g)", "its_energy_eV": {"covered": {"rev-vdW-DF2": -0.07, "r²SCAN+rVV10": -0.07, "optB88-vdW": -0.06, "RPBE": 1.17, "range": "1.24 eV, 362% of their mean size (0.01 eV without RPBE)", "signs": "differ, but only by RPBE's"}, "clean": {"rev-vdW-DF2": -1.98, "r²SCAN+rVV10": -2.02, "optB88-vdW": -1.93, "RPBE": -1.35}}, "rise_from_the_clean_face_eV": {"rev-vdW-DF2": 1.91, "r²SCAN+rVV10": 1.94, "optB88-vdW": 1.87, "RPBE": 2.52, "range": "0.65 eV, 32% of their mean size (0.07 eV without RPBE)", "signs": "agree"}, "in_rev-vdW-DF2": {"bonded": "Si to 1 Si", "bonded_on_the_clean_face": "Si to 2 Mo and 2 Si; H to 1 Mo", "bonds_to_the_slab_Å": {"Si1–Si(s)": [2.42]}, "own_bonds_Å": {"Si1–H2": 1.48, "Si1–H3": 1.49, "Si1–Cl4": 2.1}, "bader_charge_e": 0.17, "bader_charges_e": {"Si1": 2.13, "H2": -0.61, "H3": -0.62, "Cl4": -0.72}, "work_function_eV": {"the_layer_alone": 5.84, "with_it": 5.86}, "wavenumbers_cm-1": "85 106 126 181 263 463 477 769 781 867 2155 2195", "to_the_nearest_spectators_Å": ["Si1–Cl(l) 2.80", "Si1–Cl(l) 3.01", "Cl4–Cl(l) 3.22"], "structure_Å": "Si1 0.00 0.00 2.41; H2 0.68 1.04 3.22; H3 -1.47 -0.07 2.63; Cl4 0.72 -1.79 3.22; Si(s) 0.35 0.30 0.03; Cl(l) -1.01 2.49 1.61; Cl(l) 2.89 -0.16 1.59; Cl(l) -1.92 -2.77 1.66"}, "run_times": ["a search for a fragment's layers with the learned potential PET-MAD (92 atoms): 3,029 s on 16 vCPUs (AMD EPYC).", "anneals by molecular dynamics, and relaxations with a learned potential, and not DFT (84 atoms): 100 s on one shared H100.", "relaxations with a learned potential, and not DFT, 2 runs (84 to 88 atoms): 1 to 2 s each on one shared H100.", "rev-vdW-DF2 relaxation of a slab in our DFT code, 8 runs (84 to 88 atoms): 75 to 181 s each on 16 vCPUs (AMD EPYC, Intel Xeon).", "rev-vdW-DF2 single point on a slab in our DFT code, with a search for lower electronic states, 3 runs (84 to 88 atoms): 25 to 271 s each on 16 vCPUs (AMD EPYC).", "a search for a fragment's poses with the learned potential PET-MAD (76 atoms): 143 s on 16 vCPUs (AMD EPYC).", "a search for a fragment's poses among spectators with the learned potential PET-MAD (88 atoms): 252 s on 16 vCPUs (AMD EPYC).", "r²SCAN+rVV10 single point on a slab in our DFT code, with a search for lower electronic states, 2 runs (84 to 88 atoms): 113 to 184 s each on 16 vCPUs (AMD EPYC).", "optB88-vdW single point on a slab in our DFT code, with a search for lower electronic states, 2 runs (84 to 88 atoms): 48 to 89 s each on 16 vCPUs (AMD EPYC, Intel Xeon).", "RPBE single point on a slab in our DFT code, with a search for lower electronic states, 2 runs (84 to 88 atoms): 41 to 77 s each on 16 vCPUs (AMD EPYC, Intel Xeon).", "rev-vdW-DF2 force constants of an adsorbate by finite differences in our DFT code (88 atoms): 693 s on 16 vCPUs (Intel Xeon)."]}